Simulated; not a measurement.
{"series": "A metal's adatom takes a ligand from the terrace and desorbs (the metal and its face: Ta on Ta(110); the element that it takes: Cl; its other ligands, which are O atoms: 0; the atoms of that element on the cell's terrace: 4)", "what_changes": "the atoms of that element that it already has", "about": "These values are gathered from the members' own records, and the series may have further members that aren't given here. A pair of members is compared in the methods that have both. The methods disagree on it if two put it in opposite orders, each by more than any stated margin, and it's otherwise too close to tell if one is within that margin. Signs are counted likewise. A percentage is null where the mean size is within the margin. Agreement between methods doesn't show that they're right.", "quantities": [{"quantity": "the barrier to the ligand's uptake, from the lowest earlier minimum, in eV", "methods_and_checks": ["Plane-wave PAW DFT on slabs in the DFT code, with no zero-point terms. A learned potential proposed the structures, r²SCAN+rVV10 converged them, and any other method is a single point on those. This sort of step hasn't been checked against measurements. In a related check of 14 measured bonds of H, O, Cl and I atoms to metals, r²SCAN+rVV10 overbound by a mean 12% (28% in the four with a halogen), where RPBE erred by 5%. RPBE has no dispersion term, so can put a state that dispersion binds, as it does a large adsorbed molecule, far too high. The methods' agreement is therefore also counted without it. Each member's path starts from just one arrangement. So a difference of several tenths of an eV, or as much as a barrier itself, may only reflect the side from which the ligand comes, or a missed path."], "members": [{"member": "1", "note": "Its own record lists a doubt. Its saddle is very loose, or another motion's. It counts from a form of the surface 0.15 eV below the prepared one. At the barrier's saddle another adsorbed Cl moves most. The new bond forms over another saddle than the barrier's, which r²SCAN+rVV10 puts at +0.52 eV from the surface before the step.", "r²SCAN+rVV10": 0.61, "rev-vdW-DF2": 0.49, "RPBE": 0.2}, {"member": "2", "note": "Another ligand's bond also changes on the way, so the path isn't that of this uptake alone. It counts from a form of the surface 0.24 eV below the prepared one."}, {"member": "3", "note": "Its own record lists a doubt. One of its adsorbed product's ligands still sits in a hollow of the terrace. Its path ends 0.31 eV above the lowest adsorbed product found.", "r²SCAN+rVV10": 0.82, "rev-vdW-DF2": 0.76, "RPBE": 0.64}, {"member": "4", "note": "No path was found."}], "agreement": {"margin": 0.03, "all methods but RPBE": {"on_each_member's_sign": {"agree": 2, "disagree": 0}, "on_each_pair's_order": {"agree": 1, "disagree": 0}}, "all methods": {"on_each_member's_sign": {"agree": 2, "disagree": 0}, "on_each_pair's_order": {"agree": 1, "disagree": 0}}, "rev-vdW-DF2 against r²SCAN+rVV10": {"on_each_member's_sign": {"agree": 2, "disagree": 0}, "on_each_pair's_order": {"agree": 1, "disagree": 0}, "mean_difference": -0.09, "mean_absolute_difference_as_percent_of_the_mean_size": 12.6, "mean_absolute_difference_in_changes_between_members_as_percent_of_their_mean_size": 28.6}, "RPBE against r²SCAN+rVV10": {"on_each_member's_sign": {"agree": 2, "disagree": 0}, "on_each_pair's_order": {"agree": 1, "disagree": 0}, "mean_difference": -0.295, "mean_absolute_difference_as_percent_of_the_mean_size": 41.3, "mean_absolute_difference_in_changes_between_members_as_percent_of_their_mean_size": 109.5}}}, {"quantity": "the reaction energy of the ligand's uptake, to the lowest adsorbed product found, in eV", "methods_and_checks": ["Plane-wave PAW DFT on slabs in the DFT code, with no zero-point terms. A learned potential proposed the structures, r²SCAN+rVV10 converged them, and any other method is a single point on those. This sort of step hasn't been checked against measurements. In a related check of 14 measured bonds of H, O, Cl and I atoms to metals, r²SCAN+rVV10 overbound by a mean 12% (28% in the four with a halogen), where RPBE erred by 5%. RPBE has no dispersion term, so can put a state that dispersion binds, as it does a large adsorbed molecule, far too high. The methods' agreement is therefore also counted without it."], "members": [{"member": "1", "note": "Its own record lists a doubt. It counts from a form of the surface 0.15 eV below the prepared one.", "r²SCAN+rVV10": 0.07, "rev-vdW-DF2": -0.08}, {"member": "2", "note": "Its own record lists a doubt. It counts from a form of the surface 0.24 eV below the prepared one.", "r²SCAN+rVV10": 0.42, "rev-vdW-DF2": 0.46, "RPBE": 0.73}, {"member": "3", "note": "Its own record lists a doubt. One of its adsorbed product's ligands still sits in a hollow of the terrace.", "r²SCAN+rVV10": 0.45, "rev-vdW-DF2": 0.35, "RPBE": 0.19}, {"member": "4", "note": "Its own record lists a doubt.", "r²SCAN+rVV10": 0.94, "rev-vdW-DF2": 1.0, "RPBE": 0.99}]}, {"quantity": "the desorption energy of the lowest adsorbed product found, in eV", "methods_and_checks": ["Plane-wave PAW DFT on slabs in the DFT code, with no zero-point terms. A learned potential proposed the structures, r²SCAN+rVV10 converged them, and any other method is a single point on those. This sort of step hasn't been checked against measurements. In a related check of 14 measured bonds of H, O, Cl and I atoms to metals, r²SCAN+rVV10 overbound by a mean 12% (28% in the four with a halogen), where RPBE erred by 5%. RPBE has no dispersion term, so can put a state that dispersion binds, as it does a large adsorbed molecule, far too high. The methods' agreement is therefore also counted without it."], "members": [{"member": "1", "note": "Its own record lists a doubt.", "r²SCAN+rVV10": 5.65, "rev-vdW-DF2": 5.67, "RPBE": 4.4}, {"member": "2", "note": "Its own record lists a doubt.", "r²SCAN+rVV10": 5.3, "rev-vdW-DF2": 4.96, "RPBE": 3.13}, {"member": "3", "note": "Its own record lists a doubt. One of its adsorbed product's ligands still sits in a hollow of the terrace.", "r²SCAN+rVV10": 4.99, "rev-vdW-DF2": 4.55, "RPBE": 2.49}, {"member": "4", "note": "Its own record lists a doubt.", "r²SCAN+rVV10": 4.99, "rev-vdW-DF2": 4.16, "RPBE": 1.84}], "agreement": {"margin": 0.03, "all methods but RPBE": {"on_each_member's_sign": {"agree": 4, "disagree": 0}, "on_each_pair's_order": {"agree": 5, "disagree": 0, "too_close_to_tell": 1}}, "all methods": {"on_each_member's_sign": {"agree": 4, "disagree": 0}, "on_each_pair's_order": {"agree": 5, "disagree": 0, "too_close_to_tell": 1}}, "rev-vdW-DF2 against r²SCAN+rVV10": {"on_each_member's_sign": {"agree": 4, "disagree": 0}, "on_each_pair's_order": {"agree": 5, "disagree": 0, "too_close_to_tell": 1}, "mean_difference": -0.398, "mean_absolute_difference_as_percent_of_the_mean_size": 7.8, "mean_absolute_difference_in_changes_between_members_as_percent_of_their_mean_size": 115.7}, "RPBE against r²SCAN+rVV10": {"on_each_member's_sign": {"agree": 4, "disagree": 0}, "on_each_pair's_order": {"agree": 5, "disagree": 0, "too_close_to_tell": 1}, "mean_difference": -2.27, "mean_absolute_difference_as_percent_of_the_mean_size": 43.3, "mean_absolute_difference_in_changes_between_members_as_percent_of_their_mean_size": 263.3}}}, {"quantity": "the reaction energy, to the product in the gas, in eV", "methods_and_checks": ["Plane-wave PAW DFT on slabs in the DFT code, with no zero-point terms. A learned potential proposed the structures, r²SCAN+rVV10 converged them, and any other method is a single point on those. This sort of step hasn't been checked against measurements. In a related check of 14 measured bonds of H, O, Cl and I atoms to metals, r²SCAN+rVV10 overbound by a mean 12% (28% in the four with a halogen), where RPBE erred by 5%. RPBE has no dispersion term, so can put a state that dispersion binds, as it does a large adsorbed molecule, far too high. The methods' agreement is therefore also counted without it."], "members": [{"member": "1", "note": "Its own record lists a doubt. It counts from a form of the surface 0.15 eV below the prepared one.", "r²SCAN+rVV10": 5.72, "rev-vdW-DF2": 5.59, "RPBE": 3.93}, {"member": "2", "note": "Its own record lists a doubt. It counts from a form of the surface 0.24 eV below the prepared one.", "r²SCAN+rVV10": 5.72, "rev-vdW-DF2": 5.42, "RPBE": 3.86}, {"member": "3", "note": "Its own record lists a doubt. One of its adsorbed product's ligands still sits in a hollow of the terrace.", "r²SCAN+rVV10": 5.44, "rev-vdW-DF2": 4.9, "RPBE": 2.68}, {"member": "4", "note": "Its own record lists a doubt.", "r²SCAN+rVV10": 5.93, "rev-vdW-DF2": 5.16, "RPBE": 2.83}], "agreement": {"margin": 0.03, "all methods but RPBE": {"on_each_member's_sign": {"agree": 4, "disagree": 0}, "on_each_pair's_order": {"agree": 3, "disagree": 2, "too_close_to_tell": 1}}, "all methods": {"on_each_member's_sign": {"agree": 4, "disagree": 0}, "on_each_pair's_order": {"agree": 3, "disagree": 2, "too_close_to_tell": 1}}, "rev-vdW-DF2 against r²SCAN+rVV10": {"on_each_member's_sign": {"agree": 4, "disagree": 0}, "on_each_pair's_order": {"agree": 3, "disagree": 2, "too_close_to_tell": 1}, "mean_difference": -0.435, "mean_absolute_difference_as_percent_of_the_mean_size": 7.6, "mean_absolute_difference_in_changes_between_members_as_percent_of_their_mean_size": 146.9}, "RPBE against r²SCAN+rVV10": {"on_each_member's_sign": {"agree": 4, "disagree": 0}, "on_each_pair's_order": {"agree": 3, "disagree": 2, "too_close_to_tell": 1}, "mean_difference": -2.38, "mean_absolute_difference_as_percent_of_the_mean_size": 41.7, "mean_absolute_difference_in_changes_between_members_as_percent_of_their_mean_size": 328.6}}}]}